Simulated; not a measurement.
{"formula": "Na3ScBr6", "space_group": "P-31c", "property": "electric field gradients and quadrupole couplings", "method": {"name": "r²SCAN+rVV10", "program": "dft", "known_error": "In our tests on 74 crystals, 83 quadrupole couplings of various elements lay typically 10% from the measured ones, and within 25% four times in five, though small ones can be far off."}, "notes": ["The gradients are for atoms at rest. Vzz is the tensor's principal value of largest size. A coupling is the size of eQVzz/h, for the isotope's tabulated quadrupole moment Q (Stone, IAEA, INDC(NDS)-0833, 2021). A site's number counts its element's sites in the structure's order.", "The remaining notes are on the crystal's structure and ground state.", "The gap of a halide in r²SCAN+rVV10 is typically 25 to 35% too narrow, by our tests."], "structure": {"cell": {"a": 7.182, "c": 12.99}, "sites": [["Na", "2a", 0, 0, 0.25], ["Na", "4f", "1/3", "2/3", 0.5343], ["Sc", "2c", "1/3", "2/3", 0.25], ["Br", "12i", 0.0426, 0.3612, 0.129]], "relaxed_in": "r²SCAN+rVV10", "starting_structure": "a measured one from the Crystallography Open Database"}, "values": {"sites": {"Na1": {"Vzz_1e21_V_per_m2": 0.067, "asymmetry": 0.0, "isotope": "23Na", "quadrupole_coupling_size_MHz": 0.169, "highest_NQR_line_MHz": 0.085}, "Na2": {"Vzz_1e21_V_per_m2": 0.115, "asymmetry": 0.0, "isotope": "23Na", "quadrupole_coupling_size_MHz": 0.289, "highest_NQR_line_MHz": 0.144}, "Sc": {"Vzz_1e21_V_per_m2": -0.29, "asymmetry": 0.0, "isotope": "45Sc", "quadrupole_coupling_size_MHz": 1.54, "highest_NQR_line_MHz": 0.33}, "Br": {"Vzz_1e21_V_per_m2": 10.9, "asymmetry": 0.42, "Vzz_axis": "towards a neighbouring Sc", "isotope": "79Br", "quadrupole_coupling_size_MHz": 81.3, "highest_NQR_line_MHz": 41.9}}}, "ground_state": {"method": "r²SCAN+rVV10", "program": "dft", "energy_above_hull_meV_per_atom": 13, "magnetic_order": "none"}, "notes_on_the_results": {"notes": ["By Löwdin's projections, Br's p orbital along the axis of Vzz holds 1.79 electrons, and the two across it 1.90 each on average. These counts move charge from anions to cations, so they compare only between sites with like neighbours, and to about 0.03 electron. In our tests an imbalance of under 0.2 electron followed the gradient poorly."]}, "run_times": {"this_property": ["r²SCAN+rVV10 single point with electric field gradients (20 atoms, 75 k-points): 9 s on 16 vCPUs (AMD EPYC).", "r²SCAN+rVV10 single point (20 atoms, 75 k-points): 11 s on 16 vCPUs (AMD EPYC).", "Together these used 5.3 vCPU-minutes."]}}